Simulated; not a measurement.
{"formula": "Cd3O2Cl2", "space_group": "P2_1/c", "property": "Seebeck coefficient against doping and temperature", "of": {"carriers": "electrons"}, "method": {"name": "Boltzmann equation at a constant relaxation time, on HSE06's bands with spin–orbit coupling, as our own script fitted them to its levels and r²SCAN's", "program": "The DFT code and BoltzTraP2 26.3.1", "known_error": "In our only tests with gaps over 1 eV in r²SCAN, on three oxides and TiCoSb, whose gaps reach 2.2 eV, it fell short of all 14 measured coefficients, typically by a third."}, "notes": ["BoltzTraP2 interpolated the bands from 300 k-points that symmetry leaves distinct, and misses further points near the edges by about 3 meV.", "Each mass is that of one parabolic band with as many electrons and the same conductivity or Seebeck coefficient.", "The values without an axis are for grains of all orientations side by side. In so low a symmetry the axes are the conductivity's principal ones, which are found anew at each doping and temperature.", "While one sign of carrier conducts, the coefficient depends on how the relaxation time changes with energy, and not on its length. The second set of values has scattering in proportion to the density of states, which in doped crystals missed measurements by more, nearly always falling short, and sometimes had the wrong sign.", "The highest power factor is sought among the dopings of 10¹⁷ to 10²¹ per cm³ that give the coefficient the carriers' own sign, and leave the Fermi level within 0.5 eV of the gap.", "Doping only moves the Fermi level in the static crystal's bands, which is crude at 10²¹ per cm³. Phonon drag and polarons are left out, and whether the crystal can be so doped or so heated isn't calculated.", "The remaining notes are on the crystal's structure and ground state.", "The gap of an oxide of Zn, Cd, In or tetravalent Sn in r²SCAN is often half the real one."], "caution": "Some of these results are doubtful; see the notes after them.", "structure": {"cell": {"a": 6.403, "b": 6.725, "c": 6.69, "beta": 115.81}, "sites": [["Cd", "2a", 0, 0, 0], ["Cd", "4e", 0.4126, 0.1281, 0.7718], ["O", "4e", 0.3324, 0.1132, 0.0636], ["Cl", "4e", 0.1923, 0.6346, 0.9332]], "relaxed_in": "r²SCAN", "starting_structure": "a calculated one from the Materials Project"}, "values": {"net_doping_per_cm3": [1e+18, 1e+19, 1e+20, 1e+21], "seebeck_coefficient_microvolt_per_K": {"300 K": [-319, -140, -37, null], "600 K": [-409, -218, -72, null], "900 K": [-462, -268, -104, null]}, "seebeck_coefficient_with_scattering_by_density_of_states_microvolt_per_K": {"300 K": [-271, -103, -20, null], "600 K": [-359, -173, -43, null], "900 K": [-411, -219, -65, null]}, "seebeck_coefficient_by_axis_microvolt_per_K": {"best conducting": {"300 K": [-319, -140, -37, null], "600 K": [-408, -218, -73, null], "900 K": [-462, -268, -104, null]}, "second": {"300 K": [-319, -140, -37, null], "600 K": [-408, -218, -72, null], "900 K": [-462, -268, -104, null]}, "third": {"300 K": [-319, -140, -37, null], "600 K": [-409, -218, -72, null], "900 K": [-462, -268, -104, null]}}, "conductivity_over_relaxation_time_1e18_per_ohm_m_s": {"300 K": [0.11, 1.1, 9.6, null], "600 K": [0.1, 1.0, 9.5, null], "900 K": [0.1, 1.0, 9.3, null]}, "conductivity_over_relaxation_time_by_axis_1e18_per_ohm_m_s": {"best conducting": {"300 K": [0.11, 1.1, 10, null], "600 K": [0.11, 1.1, 9.9, null], "900 K": [0.11, 1.0, 9.8, null]}, "second": {"300 K": [0.11, 1.1, 9.5, null], "600 K": [0.1, 1.0, 9.4, null], "900 K": [0.1, 0.99, 9.2, null]}, "third": {"300 K": [0.1, 1.0, 9.3, null], "600 K": [0.1, 1.0, 9.2, null], "900 K": [0.098, 0.97, 9.0, null]}}, "fermi_level_above_the_conduction_band_bottom_eV": {"300 K": [-0.03, 0.05, 0.29, null], "600 K": [-0.11, 0.02, 0.28, null], "900 K": [-0.22, -0.03, 0.26, null]}, "conductivity_mass_in_electron_masses": {"300 K": [0.26, 0.26, 0.29, null], "600 K": [0.27, 0.27, 0.3, null], "900 K": [0.28, 0.28, 0.3, null]}, "seebeck_mass_in_electron_masses": {"300 K": [0.26, 0.26, 0.27, null], "600 K": [0.26, 0.26, 0.27, null], "900 K": [0.26, 0.26, 0.27, null]}, "highest_power_factor_over_relaxation_time_1e10_W_per_m_K2_s": {"300 K": 2.1, "600 K": 5.8, "900 K": 10}, "doping_at_that_power_factor_per_cm3": {"300 K": 1e+19, "600 K": 3e+19, "900 K": 6e+19}, "seebeck_coefficient_at_that_power_factor_microvolt_per_K": {"300 K": -132, "600 K": -132, "900 K": -134}, "gap_of_these_bands_eV": 2.67}, "ground_state": {"method": "r²SCAN", "program": "dft", "energy_above_hull_meV_per_atom": 0, "magnetic_order": "none"}, "notes_on_the_results": {"notes": ["The bands are r²SCAN's, corrected by a fit to HSE06's own levels at 39 k-points. Near the edges the fit misses a point that is left out of it by about 3 meV, on average.", "The bands have a gap of 2.67 eV, against a gap of 1.78 eV in r²SCAN with spin–orbit coupling.", "Within 0.3 eV of their bottom, the conduction bands have minima at Γ (one valley).", "A null Seebeck coefficient at one doping is where the Fermi level would lie over 0.5 eV beyond the gap, which wasn't calculated."]}, "run_times": {"this_property": ["r²SCAN+SOC single point with band energies, 7 runs (14 atoms, 36 k-points): from 16 s (bands at 9 k-points) to 44 s (bands at 67 k-points) on 16 vCPUs (Intel Xeon), summing to 3.5 min.", "Gaussian-process model of a hybrid's correction to the bands, 3 runs: 2 to 3 s each on 4 vCPUs (Intel Xeon), summing to 8 s.", "HSE06+SOC single point with band energies, 3 runs (14 atoms, 20 k-points, light settings): from 52 s to 2.5 min (both of those: bands at 9 k-points) on 32 vCPUs, summing to 4.9 min.", "BoltzTraP2, band interpolation and Boltzmann transport (14 atoms, 11 bands, 300 irreducible k-points): 5 s on 4 vCPUs (Intel Xeon).", "BoltzTraP2, band interpolation and search for valleys (14 atoms, 11 bands, 300 irreducible k-points): 3 s on 4 vCPUs (Intel Xeon).", "Together these used 3.5 vCPU-hours."]}}